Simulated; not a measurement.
{"formula": "K2HgAuCl6", "space_group": "C2/m", "property": "a calculation that gave no result", "of": {"calculation": "magnetocrystalline anisotropy", "settings": {"functional": "r2SCAN", "self-consistent": false}}, "method": {"name": "magnetocrystalline anisotropy, for the crystal as relaxed in r²SCAN+rVV10", "program": "dft"}, "notes": ["The remaining notes are on the crystal's structure and ground state.", "Without a U, the gap in r²SCAN+rVV10 of a compound with moments on an open d shell can be several times too narrow.", "r²SCAN+rVV10 can choose the wrong magnetic order, or give one to a crystal that really has none."], "structure": {"cell": {"a": 11.238, "b": 6.966, "c": 7.935, "beta": 116.61}, "sites": [["K", "4i", 0.2111, 0, 0.6989], ["Hg", "2a", 0, 0, 0], ["Au", "2d", 0, 0.5, 0.5], ["Cl", "4i", 0.2314, 0, 0.1065], ["Cl", "8j", 0.0567, 0.2536, 0.3314]], "relaxed_in": "r²SCAN+rVV10", "starting_structure": "a calculated one from the Alexandria database"}, "ground_state": {"method": "r²SCAN+rVV10", "program": "dft", "energy_above_hull_meV_per_atom": 42, "magnetic_order": "antiferromagnetic"}, "notes_on_the_results": {"notes": ["The anisotropy is not settled, since second variation couldn't be solved, and self-consistent runs alone aren't made for an order of so low a symmetry. The finest k-mesh has 30 points, with a smearing of 0.05 eV."]}, "run_times": {"this_calculation": ["r²SCAN single point with force-theorem magnetic anisotropy, stopped by an error (20 atoms, 30 k-points, spin-polarised): 75 s on 16 vCPUs (Intel Xeon).", "r²SCAN single point (20 atoms, 30 k-points, spin-polarised): 25 s on 16 vCPUs (Intel Xeon).", "pymatgen, Ewald sums of magnetic dipoles: 2 s on 4 vCPUs (AMD EPYC).", "Together these used 27 vCPU-minutes."]}}